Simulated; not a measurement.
{"formula": "FrMgSb", "space_group": "P4/nmm", "property": "refractive index and optical absorption", "method": {"name": "r²SCAN+rVV10 by independent particles, moved to HSE06's gap, without excitons, local fields, phonons or spin–orbit coupling", "program": "dft", "known_error": "In our tests on 54 crystals with direct gaps over 1.2 eV, it missed the refractive index measured below the gap by 3% on average, while Abbe numbers were about a quarter too high, and absorption near the edge was often only half the measured."}, "notes": ["If p, d or f levels of Sb form a band edge, spin–orbit coupling mixes them, which can brighten a weak or forbidden transition, though not one that parity forbids, and can shrink the spread between polarisations.", "The onsets share the error of HSE06's gap. In our tests on 150 semiconductors to which it gave 1 to 4 eV, HSE06 missed the measured gap by 0.3 eV on average, and was up to about 1 eV too narrow in ionic ones.", "The remaining notes are on the crystal's structure and ground state.", "Nearly all the compounds of Fr from which the hull is built are copies of like elements' compounds, so a missing competing phase is likelier than usual.", "Without spin–orbit coupling, a narrow gap in r²SCAN+rVV10 of a compound of Sb, Te, Hg or Tl can be too wide as well as too narrow.", "With spin–orbit coupling a gap in r²SCAN+rVV10 is usually too narrow, so it needn't be nearer the real one than the gap without."], "caution": "Some of these results are doubtful; see the notes after them.", "structure": {"origin_choice": 2, "cell": {"a": 4.92, "c": 9.121}, "sites": [["Fr", "2c", 0.25, 0.25, 0.3605], ["Mg", "2a", 0.75, 0.25, 0], ["Sb", "2c", 0.25, 0.25, 0.8259]], "relaxed_in": "r²SCAN+rVV10", "starting_structure": "a guess, made by putting other elements into another crystal's structure, with its cell estimated from like compounds, by learned potentials and a fit to DFT's volumes"}, "values": {"refractive_index_at_long_wavelengths": 2.78, "electronic_permittivity": 7.72, "refractive_index_at_589_nm": 3.33, "refractive_index_at_589_nm_by_polarisation": {"across c": 3.4, "along c": 3.19}, "birefringence_at_long_wavelengths": 0.118, "birefringence_at_589_nm": 0.214, "abbe_number": null, "onset_of_direct_absorption_at_1_per_μm_eV": 1.76, "onset_above_band_gap_eV": 0.42, "onset_of_direct_absorption_at_10_per_μm_eV": 2.45, "direct_absorption_at_589_nm_per_μm": 3.4, "efficiency_of_an_ideal_solar_cell_0.5_μm_thick_by_direct_absorption_percent": 20.3}, "ground_state": {"method": "r²SCAN+rVV10", "program": "dft", "energy_above_hull_meV_per_atom": 0, "magnetic_order": "none"}, "notes_on_the_results": {"notes": ["Every transition is moved up by 0.20 eV, which makes the least direct gap 1.41 eV, as in HSE06. The band gap in HSE06 is 1.34 eV, and without phonons nothing is absorbed between the two.", "The transition across r²SCAN+rVV10's least direct gap, at Γ, is forbidden or nearly so: its Kane energy 2|p|²/m is under 0.01 eV. The first transition at that point whose mean Kane energy is 1 eV or more lies 0.31 eV higher.", "Direct absorption that is under 1 per μm, but can still matter in a thick piece, begins at the least direct gap of 1.41 eV.", "Some polarisation reaches 1 per μm at 1.74 eV, and at 2.25 eV all of them do, a spread of 0.51 eV. By axis, it is first reached at 1.74 eV across c and 2.25 eV along c.", "Up to 8 eV, the mean ε₂, smoothed by 0.1 eV, has a peak of 15 at 4.0 eV.", "Light of 589 nm lies above the direct gap, so the index there is the real part of a complex one, which we haven't tested and which can change fast with the wavelength. The mean index rises by 0.4399 from 656 to 486 nm, for an Abbe number of 5.3, which doesn't count, since the crystal absorbs at or near those wavelengths.", "Sunlight (AM1.5G) offers 35.0 mA/cm² above the band gap of 1.34 eV, of which a film 500 nm thick on a mirror, with no reflection at its front, absorbs 21.3 by direct transitions. With only the radiative loss of a perfect absorber with that gap, a film's efficiency would be 20.3%.", "Spin–orbit coupling, which is left out, narrows the least direct gap by 0.25 eV, and may move the onsets by as much. The absorption at 589 nm could then be much stronger."]}, "run_times": {"this_property": ["HSE06 single point (6 atoms, 64 k-points): 10 s on 16 vCPUs (Intel Xeon).", "r²SCAN+rVV10 single point with independent-particle optics, 2 runs (6 atoms, 72 k-points): 35 s (1 k-point for the optics, 11 empty bands) and 2.3 min (38 empty bands, k·p interpolation between the k-points) on 4 vCPUs (Intel Xeon).", "Together these used 14 vCPU-minutes."]}}